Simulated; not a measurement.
{"material": "Mo(110) on Nb₂O₅(100) (B-type pentoxide structure)", "family": "metal films on oxides and halides", "design": {"metal": "Mo(110)", "substrate": "Nb2O5(100)"}, "interface": "Mo(110) on Nb₂O₅(100) (B-type pentoxide structure)", "metal_structure": "bcc", "model": "A clean film on a clean face, at 0 K. It is strained to a common cell with at least six of its atoms to a layer, and never to a smaller one or a multiple of that, even where the two lattices match, so it usually meets the face at many different sites. The work of adhesion is the work to part them, or twice the metal's surface energy if that is less. The contact angle follows from it by the Young–Dupré equation.", "method": "r²SCAN+rVV10 with PAW at 450 eV, in the DFT code. The learned potential PET-MAD searched for the face's reconstruction and the film's placing, and DFT relaxed the lowest that it found, with the ceramic's lower half held and the film's outer layers rigid. There is no dipole correction. Each material's crystal and surface energy, and an insulator's band edges, were calculated once beforehand, and aren't among this design's timed runs.", "check_against_measurements": {"summary": "The work of adhesion was compared with published wetting, mostly read at second hand (Harding 1970, Ogino 1973, Li 1992, Gladkikh 2015, and others). Nearly all is of liquid drops, whose works were divided by 0.78, the median ratio of the liquids' measured tensions to the calculated surface energies. On 46 pairs, changes were 0.73 J/m² off, against 0.84 for predicting none, but changes of substrate alone were no better than predicting none, and Fe, Co and Ni on silica came out about 1 J/m² too low. So the least change is supported only for a change of metal. A single contact angle, fitted to all pairs, does better, at 0.60. Pairs that reacted in the laboratory were left out, though some are allowed here, such as Ti on MgO. The angle was not scored, and the height and the barrier are unchecked. Three pairs that were found later, on Y₂O₃ and BaTiO₃, were missed by 0.4 to 0.6 J/m², and leave those figures nearly as they are. Only 16 of the listed crystals were compared, so the rest are unchecked, as are films of Sb, Bi and compounds.", "properties": {"work of adhesion": {"bar": "missed, with an error in a change of 0.73 J/m² where at most 0.45 was allowed, and 73% of signs right where 80% were needed", "least_change_taken_as_resolved": "0.8 J/m²"}}, "failed": {"a work of adhesion's change between two substrates": "an error in a change of 0.68 J/m², against a bar of 0.45 and 0.60 for predicting no change"}}, "warnings": ["A barrier below about 1 eV may be no barrier at all, since r²SCAN's Fermi level stops near its own conduction edge, which lies up to 0.8 eV below HSE06's.", "There is no Hubbard U, and no spin unless the metal is a magnet, so electrons that pass to the oxide's cations are poorly described."], "work_of_adhesion_J_per_m2": 2.13, "work_to_part_J_per_m2": 2.13, "work_to_part_before_sides_relax_J_per_m2": 3.8, "work_to_part_by_PET_MAD_J_per_m2": 1.45, "given_back_as_sides_relax_J_per_m2": {"film": 0.11, "ceramic": 1.55}, "contact_angle_degrees": 112, "metal_surface_energy_J_per_m2": 3.37, "ceramic_surface_energy_mean_of_both_faces_J_per_m2": 1.17, "first_layer_above_highest_ceramic_atom_angstrom": 1.39, "first_layer_to_nearest_ceramic_atom": {"Mo–O": {"least_angstrom": 2.05, "mean_angstrom": 2.2, "film_atoms": 12, "film_atoms_near_the_least": 11, "near_means_within_angstrom": 0.35}, "Mo–Nb": {"least_angstrom": 2.67, "mean_angstrom": 3.03, "film_atoms": 12, "film_atoms_near_the_least": 6, "near_means_within_angstrom": 0.35}}, "in_the_top_angstrom_of_a_cell_of_the_bare_face": "4 O and 2 Nb", "area_angstrom2": 81.0, "film_principal_strains": [0.0191, -0.0517], "angle_as_laid_between_film_shortest_in_plane_bond_and_face_shortest_repeat_degrees": 20.8, "k_mesh": [5, 2, 1], "electron_barrier_with_HSE06_edges_eV": 0.46, "ceramic_HSE06_gap_on_its_mesh_eV": 4.18, "barrier_range_over_the_middle_atoms_eV": 0.51, "barrier_definition": "The bulk's HSE06 conduction edge, lined up on the electrostatic potential at the slab's middle atoms, less the slab's r²SCAN+rVV10 Fermi level. The range is the span of those atoms' line-ups. That span is between single sites of a thin, relaxed slab, and isn't the mean's error. In 173 test designs the innermost atoms alone moved the mean by at most about 0.25 eV.", "bulk_HSE06_and_r2SCAN_edges_seconds_on_16_CPUs": 34, "crystals": ["Nb₂O₅ is indexed in C2/c, with a = 12.775 Å, b = 4.868 Å, c = 5.549 Å, β = 105.1°, as DFT relaxed it. It started from the Crystallography Open Database's entry 1528678, which PET-MAD relaxed first."], "structure_relaxed_by_PET_MAD": {"cell_angstrom": [[0.0, 5.549, 0.0], [-14.604, 0.0, 0.0], [0.0, 0.0, 30.843]], "elements": ["O", "O", "O", "O", "O", "O", "Nb", "Nb", "Nb", "Nb", "Nb", "Nb", "O", "O", "O", "O", "O", "O", "O", "O", "O", "O", "O", "O", "O", "O", "O", "O", "O", "O", "Nb", "Nb", "Nb", "Nb", "Nb", "Nb", "O", "O", "O", "O", "O", "O", "O", "O", "O", "O", "O", "O", "Nb", "Nb", "Nb", "Nb", "Nb", "Nb", "O", "O", "O", "O", "O", "O", "O", "O", "O", "O", "O", "O", "O", "O", "O", "O", "O", "O", "Nb", "Nb", "Nb", "Nb", "Nb", "Nb", "O", "O", "O", "O", "O", "O", "Mo", "Mo", "Mo", "Mo", "Mo", "Mo", "Mo", "Mo", "Mo", "Mo", "Mo", "Mo", "Mo", "Mo", "Mo", "Mo", "Mo", "Mo", "Mo", "Mo", "Mo", "Mo", "Mo", "Mo", "Mo", "Mo", "Mo", "Mo", "Mo", "Mo", "Mo", "Mo", "Mo", "Mo", "Mo", "Mo", "Mo", "Mo", "Mo", "Mo", "Mo", "Mo", "Mo", "Mo", "Mo", "Mo", "Mo", "Mo"], "positions_angstrom": [[-5.029, 3.456, 5.5], [-0.161, 3.456, 5.5], [-9.897, 3.456, 5.5], [-9.573, 0.683, 5.501], [-4.705, 0.683, 5.501], [-14.441, 0.683, 5.501], [-8.656, 4.612, 6.29], [-3.788, 4.612, 6.29], [-13.524, 4.612, 6.29], [-5.95, 1.837, 6.291], [-1.082, 1.837, 6.291], [-10.818, 1.837, 6.291], [-7.414, 3.198, 6.31], [-2.546, 3.198, 6.31], [-12.282, 3.198, 6.31], [-7.188, 0.423, 6.31], [-2.32, 0.423, 6.31], [-12.056, 0.423, 6.31], [-5.371, 1.952, 8.089], [-0.503, 1.952, 8.089], [-10.239, 1.952, 8.089], [-9.233, 4.726, 8.088], [-4.365, 4.726, 8.088], [-14.102, 4.726, 8.088], [-7.579, 1.088, 9.42], [-2.711, 1.088, 9.42], [-12.448, 1.088, 9.42], [-7.025, 3.862, 9.42], [-2.157, 3.862, 9.42], [-11.893, 3.862, 9.42], [-6.05, 2.398, 9.815], [-1.182, 2.398, 9.815], [-10.918, 2.398, 9.815], [-8.554, 5.172, 9.814], [-3.686, 5.172, 9.814], [-13.422, 5.172, 9.814], [-5.218, 0.518, 10.628], [-0.35, 0.518, 10.628], [-10.087, 0.518, 10.628], [-9.386, 3.292, 10.628], [-4.518, 3.292, 10.628], [-14.254, 3.292, 10.628], [-6.97, 2.22, 11.732], [-2.129, 2.222, 11.755], [-11.797, 2.226, 11.757], [-7.681, 4.962, 11.73], [-2.789, 5.004, 11.749], [-12.502, 5.009, 11.736], [-6.169, 0.325, 12.426], [-1.226, 0.352, 12.508], [-10.972, 0.325, 12.536], [-8.515, 3.1, 12.54], [-3.598, 3.181, 12.606], [-13.343, 3.129, 12.504], [-5.151, 4.47, 12.862], [-0.283, 4.437, 12.96], [-9.959, 4.418, 13.011], [-9.46, 1.631, 12.954], [-4.8, 1.781, 13.3], [-14.256, 1.645, 12.927], [-7.711, 3.228, 14.364], [-2.934, 3.762, 14.202], [-12.715, 3.655, 14.276], [-6.958, 0.564, 14.205], [-1.734, 0.99, 14.267], [-11.552, 0.758, 14.319], [-9.168, 5.448, 15.853], [-4.542, 5.991, 15.749], [-14.127, 5.858, 16.319], [-5.284, 3.448, 15.415], [-0.155, 3.129, 16.428], [-9.51, 2.622, 16.418], [-8.117, 3.973, 16.084], [-3.643, 4.133, 16.143], [-13.176, 4.135, 16.043], [-5.773, 1.63, 15.22], [-1.143, 1.385, 16.016], [-10.743, 1.162, 16.032], [-6.676, 1.9, 17.05], [-2.705, 2.452, 16.515], [-12.21, 2.354, 16.546], [-6.642, 4.713, 17.245], [-2.132, 5.31, 16.553], [-11.572, 5.085, 16.941], [-24.313, 8.045, 18.6], [-21.914, 8.887, 18.67], [-24.392, 5.286, 18.641], [-21.976, 6.158, 18.61], [-19.527, 7.286, 18.659], [-17.164, 8.062, 18.587], [-14.649, 8.866, 18.606], [-19.515, 10.053, 18.64], [-17.076, 5.275, 18.588], [-14.538, 6.084, 18.613], [-26.805, 7.177, 18.514], [-26.827, 9.82, 18.78], [-25.596, 8.902, 20.852], [-23.174, 9.854, 20.858], [-25.577, 6.175, 20.828], [-23.17, 7.087, 20.852], [-20.714, 8.025, 20.863], [-18.289, 8.99, 20.862], [-15.869, 9.86, 20.822], [-20.751, 5.267, 20.851], [-18.292, 6.205, 20.847], [-15.866, 7.082, 20.823], [-13.443, 7.981, 20.851], [-13.423, 5.235, 20.852], [-24.382, 8.014, 23.12], [-21.948, 8.938, 23.12], [-24.382, 5.239, 23.12], [-21.948, 6.164, 23.12], [-19.514, 7.089, 23.12], [-17.08, 8.014, 23.12], [-14.646, 8.938, 23.12], [-19.514, 9.863, 23.12], [-17.08, 5.239, 23.12], [-14.646, 6.164, 23.12], [-26.816, 7.089, 23.12], [-26.816, 9.863, 23.12], [-25.599, 8.938, 25.343], [-23.165, 9.863, 25.343], [-25.599, 6.164, 25.343], [-23.165, 7.089, 25.343], [-20.731, 8.014, 25.343], [-18.297, 8.938, 25.343], [-15.863, 9.863, 25.343], [-20.731, 5.239, 25.343], [-18.297, 6.164, 25.343], [-15.863, 7.089, 25.343], [-13.429, 8.014, 25.343], [-13.429, 5.239, 25.343]]}, "structure_relaxed_by_DFT": {"cell_angstrom": [[0.0, 5.549, 0.0], [-14.604, 0.0, 0.0], [0.0, 0.0, 30.843]], "elements": ["O", "O", "O", "O", "O", "O", "Nb", "Nb", "Nb", "Nb", "Nb", "Nb", "O", "O", "O", "O", "O", "O", "O", "O", "O", "O", "O", "O", "O", "O", "O", "O", "O", "O", "Nb", "Nb", "Nb", "Nb", "Nb", "Nb", "O", "O", "O", "O", "O", "O", "O", "O", "O", "O", "O", "O", "Nb", "Nb", "Nb", "Nb", "Nb", "Nb", "O", "O", "O", "O", "O", "O", "O", "O", "O", "O", "O", "O", "O", "O", "O", "O", "O", "O", "Nb", "Nb", "Nb", "Nb", "Nb", "Nb", "O", "O", "O", "O", "O", "O", "Mo", "Mo", "Mo", "Mo", "Mo", "Mo", "Mo", "Mo", "Mo", "Mo", "Mo", "Mo", "Mo", "Mo", "Mo", "Mo", "Mo", "Mo", "Mo", "Mo", "Mo", "Mo", "Mo", "Mo", "Mo", "Mo", "Mo", "Mo", "Mo", "Mo", "Mo", "Mo", "Mo", "Mo", "Mo", "Mo", "Mo", "Mo", "Mo", "Mo", "Mo", "Mo", "Mo", "Mo", "Mo", "Mo", "Mo", "Mo"], "positions_angstrom": [[-5.029, 3.456, 5.5], [-0.161, 3.456, 5.5], [-9.897, 3.456, 5.5], [-9.573, 0.683, 5.501], [-4.705, 0.683, 5.501], [-14.441, 0.683, 5.501], [-8.656, 4.612, 6.29], [-3.788, 4.612, 6.29], [-13.524, 4.612, 6.29], [-5.95, 1.837, 6.291], [-1.082, 1.837, 6.291], [-10.818, 1.837, 6.291], [-7.414, 3.198, 6.31], [-2.546, 3.198, 6.31], [-12.282, 3.198, 6.31], [-7.188, 0.423, 6.31], [-2.32, 0.423, 6.31], [-12.056, 0.423, 6.31], [-5.371, 1.952, 8.089], [-0.503, 1.952, 8.089], [-10.239, 1.952, 8.089], [-9.233, 4.726, 8.088], [-4.365, 4.726, 8.088], [-14.102, 4.726, 8.088], [-7.579, 1.088, 9.42], [-2.711, 1.088, 9.42], [-12.448, 1.088, 9.42], [-7.025, 3.862, 9.42], [-2.157, 3.862, 9.42], [-11.893, 3.862, 9.42], [-6.05, 2.398, 9.815], [-1.182, 2.398, 9.815], [-10.918, 2.398, 9.815], [-8.554, 5.172, 9.814], [-3.686, 5.172, 9.814], [-13.422, 5.172, 9.814], [-5.218, 0.518, 10.628], [-0.35, 0.518, 10.628], [-10.087, 0.518, 10.628], [-9.386, 3.292, 10.628], [-4.518, 3.292, 10.628], [-14.254, 3.292, 10.628], [-6.993, 2.21, 11.706], [-2.109, 2.217, 11.718], [-11.804, 2.209, 11.721], [-7.68, 4.96, 11.715], [-2.78, 5.001, 11.708], [-12.503, 5.0, 11.705], [-6.164, 0.331, 12.45], [-1.243, 0.358, 12.53], [-10.996, 0.34, 12.552], [-8.499, 3.113, 12.566], [-3.573, 3.182, 12.61], [-13.337, 3.13, 12.506], [-5.135, 4.474, 12.842], [-0.245, 4.463, 12.992], [-9.943, 4.448, 12.996], [-9.52, 1.675, 13.002], [-4.794, 1.767, 13.226], [-14.282, 1.658, 12.945], [-7.664, 3.29, 14.302], [-2.875, 3.783, 14.135], [-12.596, 3.615, 14.182], [-6.956, 0.584, 14.206], [-1.823, 1.017, 14.205], [-11.665, 0.704, 14.293], [-9.166, 5.568, 15.881], [-4.467, 6.066, 15.684], [-14.097, 5.994, 16.287], [-5.209, 3.46, 15.348], [-0.104, 3.232, 16.301], [-9.476, 2.718, 16.288], [-8.075, 4.109, 16.045], [-3.644, 4.254, 16.194], [-13.145, 4.274, 15.902], [-5.733, 1.689, 15.198], [-1.118, 1.471, 15.943], [-10.714, 1.287, 15.924], [-6.565, 1.943, 17.04], [-2.611, 2.58, 16.46], [-12.194, 2.459, 16.432], [-6.552, 4.8, 17.144], [-2.061, 5.375, 16.464], [-11.582, 5.123, 16.772], [-24.269, 8.147, 18.507], [-21.857, 8.971, 18.557], [-24.305, 5.376, 18.529], [-21.912, 6.228, 18.539], [-19.454, 7.332, 18.6], [-17.077, 8.155, 18.513], [-14.582, 8.99, 18.504], [-19.431, 10.139, 18.567], [-16.955, 5.411, 18.515], [-14.462, 6.266, 18.533], [-26.7, 7.344, 18.366], [-26.788, 9.975, 18.66], [-25.527, 9.025, 20.748], [-23.109, 9.972, 20.775], [-25.523, 6.282, 20.755], [-23.109, 7.203, 20.772], [-20.648, 8.123, 20.778], [-18.218, 9.096, 20.778], [-15.785, 9.977, 20.734], [-20.687, 5.361, 20.766], [-18.216, 6.307, 20.769], [-15.796, 7.201, 20.77], [-13.371, 8.112, 20.763], [-13.352, 5.362, 20.76], [-24.318, 8.123, 23.02], [-21.884, 9.048, 23.02], [-24.318, 5.348, 23.02], [-21.884, 6.273, 23.02], [-19.45, 7.198, 23.02], [-17.016, 8.123, 23.02], [-14.582, 9.048, 23.02], [-19.45, 9.972, 23.02], [-17.016, 5.348, 23.02], [-14.582, 6.273, 23.02], [-26.752, 7.198, 23.02], [-26.752, 9.972, 23.02], [-25.535, 9.048, 25.242], [-23.101, 9.972, 25.242], [-25.535, 6.273, 25.242], [-23.101, 7.198, 25.242], [-20.667, 8.123, 25.242], [-18.233, 9.048, 25.242], [-15.799, 9.972, 25.242], [-20.667, 5.349, 25.242], [-18.233, 6.273, 25.242], [-15.799, 7.198, 25.242], [-13.365, 8.123, 25.242], [-13.365, 5.349, 25.242]]}, "run_times": ["search of a film's placings with PET-MAD (132 atoms): 192 s on 16 vCPUs (AMD EPYC).", "r²SCAN+rVV10 relaxation of a slab, 6 runs (48 to 132 atoms): 23 to 714 s each on 16 vCPUs (AMD EPYC, Intel Xeon).", "r²SCAN+rVV10 levels of a slab (132 atoms): 105 s on 16 vCPUs (AMD EPYC)."]}